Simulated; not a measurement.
{"formula": "TlAg2MoCl6", "space_group": "R-3", "property": "magnetic ground state among collinear orders", "method": {"name": "r²SCAN+U+rVV10 (U = 2.7 eV on Mo)", "program": "dft", "known_error": "On oxides and halides with a U in our tests, it told rightly whether a magnet has a net moment or is an antiferromagnet in 158 of 184, missed measured ordered moments by 0.3 μB on average, and gave an order to 10 of 11 that really have none. Its competing phases and elements may have used any of our builds. Put on one zero, their energies agreed within 0.13 meV per atom in nine of ten, but about one magnetic run in fifty ended in another state."}, "notes": ["The moments are spins alone, and a site's is that within a sphere whose radius is about 0.4 of its atom's shortest bond. That holds only a third to three quarters of a 4d or 5d ion's spin.", "The values with spin–orbit coupling rest on a further run, with no atom moved and the spins started along c. All the others leave it out.", "The nearest spins form triangles, whose three spins can't all be opposed. So a non-collinear order, which this search leaves out, may be lower."], "caution": "Some of these results are doubtful; see the notes after them.", "values": {"magnetic_order": "antiferromagnetic", "kind_of_order_is_decided_in_this_method": true, "net_moment_μB_per_formula_unit": 0.0, "site_moments_μB": {"Mo": [2.17, -2.17]}, "with_spin_orbit": {"sizes_of_spin_moments_μB": {"Mo": 2.16}}, "without_it_on_the_same_k_points": {"sizes_of_spin_moments_μB": {"Mo": 2.17}}, "list_of_orders": [{"order": "the ground state's order (spins opposed in 2/3 of the Mo–Mo pairs at 6.67 Å and 1/3 at 8.00 Å)", "energy_meV_per_magnetic_atom": -2.1}, {"order": "spins opposed in 2/3 of the Mo–Mo pairs at 6.67 Å and 2/3 at 8.00 Å", "energy_meV_per_magnetic_atom": -2.1}, {"order": "spins opposed in none of the Mo–Mo pairs at 6.67 Å and all at 8.00 Å", "energy_meV_per_magnetic_atom": -0.2}, {"order": "parallel spins", "energy_meV_per_magnetic_atom": 0}]}, "structure": {"cell": {"a": 6.674, "c": 21.023}, "sites": [["Tl", "3a", 0, 0, 0], ["Ag", "6c", 0, 0, 0.162], ["Mo", "3b", 0, 0, 0.5], ["Cl", "18f", -0.0171, 0.2928, 0.5688]], "relaxed_in": "r²SCAN+U+rVV10 (U = 2.7 eV on Mo)", "starting_structure": "a calculated one from the Alexandria database"}, "ground_state": {"method": "r²SCAN+U+rVV10", "program": "dft", "energy_above_hull_meV_per_atom": 33}, "notes_on_the_results": {"notes": ["By their coarse meshes of k-points, the list's energies can be several meV off.", "The crystal's relaxation moved far from the starting structure.", "Spins are opposed in 2/3 of the Mo–Mo pairs at 6.67 Å and in 1/3 at 8.00 Å. The spins form alternating (101) layers, 5.6 Å apart. With its spins parallel, the net moment is 3.00 μB per formula unit, which counts the spin outside the spheres too.", "This is the lowest state found from five collinear starts. The list's distances and energies, per Mo, are from rougher runs with fewer k-points, on the structure relaxed from parallel spins. With the full k-points, and relaxed only where that promised a gain, this state lies 2.1 meV per Mo below parallel spins. Relaxing this order promised next to no gain, so its structure is the one to which the parallel start relaxed. The list leaves out the state without moments, which lies at +2803.", "The gap in r²SCAN+U+rVV10 may be too narrow, but a U on Mo or W can also open a gap in a crystal that is really a metal."]}}